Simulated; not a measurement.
{"formula": "Ba2V3F10", "space_group": "C2/m", "property": "effective masses", "method": {"name": "r²SCAN+U without spin–orbit coupling or phonons, as the bare bands' conductivity masses, averaged over each edge's carriers at 300 K", "program": "The DFT code and BoltzTraP2 26.3.1"}, "notes": ["A carrier's mass is the harmonic mean over directions.", "The distance to the next band is the least at one k-point, among the states within 0.1 eV of the edge.", "The masses are averaged over magnetic domains.", "The moments are held in their order, which a real crystal may have lost at 300 K. Another order, even of nearly the same energy, can halve or double a heavy mass.", "Values are capped at 50 mₑ. A heavier mass is only rough, and the interpolation's noise can make it far too light.", "These masses can depend strongly on the U, and with the same U two codes differed by a quarter in one of our tests. Real carriers in such a crystal may hop as small polarons, which are left out.", "Coordinates of k are in the reciprocal axes of the conventional cell.", "The remaining notes are on the crystal's structure and ground state.", "In our tests on five chlorides and bromides, the gap in r²SCAN with a U was up to 1.5 eV too narrow. We have tested no fluoride, whose gap may be several eV too narrow.", "r²SCAN+U can choose the wrong magnetic order, or give one to a crystal that really has none."], "caution": "Some of these results are doubtful; see the notes after them.", "values": {"electron_mass_mₑ": 0.55, "electron_masses_by_direction_mₑ": {"along b": 0.52, "at 25° from the normal to the ab plane": 0.54, "at 6° from [10−1]": 0.59}, "electron_density_of_states_mass_mₑ": 0.54, "effective_density_of_conduction_states_at_300_K_per_cm3": 9.9e+18, "conduction_bottom_at": "Γ", "distance_to_the_next_conduction_band_of_its_spin_eV": 0.41, "hole_mass_mₑ": "over 50", "hole_masses_by_direction_mₑ": {"at 9° from the normal to the bc plane": "over 50", "at 9° from c": "over 50", "along b": "over 50"}, "hole_density_of_states_mass_mₑ": 26, "effective_density_of_valence_states_at_300_K_per_cm3": 3.3e+21, "valence_top_at": "zone-boundary point k = (0.5, 0.5, 0)", "distance_to_the_next_valence_band_of_its_spin_eV": 0.07}, "structure": {"cell": {"a": 18.862, "b": 6.108, "c": 7.894, "beta": 111.04}, "sites": [["Ba", "4i", 0.1144, 0, 0.7184], ["Ba", "4i", 0.2191, 0, 0.3205], ["V", "4g", 0, 0.2432, 0], ["V", "4i", 0.3209, 0, 0.9775], ["V", "4i", 0.4262, 0, 0.5362], ["F", "4e", 0.25, 0.25, 0], ["F", "4h", 0, 0.2599, 0.5], ["F", "4i", 0.0141, 0, 0.1913], ["F", "4i", 0.2604, 0, 0.7059], ["F", "4i", 0.3674, 0, 0.2574], ["F", "4i", 0.483, 0, 0.8145], ["F", "8j", 0.1144, 0.232, 0.035], ["F", "8j", 0.1511, 0.2586, 0.4766]], "relaxed_in": "r²SCAN+U (U = 1 eV on V)", "starting_structure": "a calculated one from the Alexandria database"}, "ground_state": {"method": "r²SCAN+U", "program": "dft", "energy_above_hull_meV_per_atom": 0, "magnetic_order": "antiferromagnetic"}, "notes_on_the_results": {"notes": ["Holes, whose edge lies at the zone-boundary point k = (0.5, 0.5, 0): 140 mₑ at 9° from the normal to the bc plane, 610 at 9° from c and 820 along b, with a harmonic mean of 290. Their density-of-states mass, with all bands and valleys, is 26.0 mₑ. At the edge's own wavevector, the next band of its spin lies 0.10 eV lower. Among the states within 0.1 eV of the edge, that vertical distance falls to about 0.07 eV."], "on_the_method": {"known_error": "We have no test on magnets or on bands as narrow as its holes', whose masses depend strongly on the functional and the U, and whose real carriers often hop as small polarons."}}, "run_times": {"this_property": ["r²SCAN+U single point with band energies, 5 runs (30 atoms, 96 k-points, spin-polarised): from 2.0 min (bands at 74 k-points) to 6.0 min (bands at 320 k-points) on 16 vCPUs (AMD EPYC), summing to 21 min.", "BoltzTraP2, band interpolation and Boltzmann transport (30 atoms, 20 bands, 390 irreducible k-points): 10 s on 4 vCPUs (AMD EPYC).", "Together these used 5.5 vCPU-hours."]}}